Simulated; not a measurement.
{"series": "Core levels after adsorption of MeOH on hydroxylated amorphous oxides", "what_changes": "the oxide", "about": "These values are gathered from the members' own records, and the series may have further members that aren't given here. A pair of members is compared in the methods that have both. The methods disagree on it if two put it in opposite orders, each by more than any stated margin, and it's otherwise too close to tell if one is within that margin. Signs are counted likewise. A percentage is null where the mean size is within the margin. Agreement between methods doesn't show that they're right.", "quantities": [{"quantity": "O 1s binding energy from the clean face's vacuum level, in eV", "methods_and_checks": ["Plane-wave PAW DFT in VASP 6.6.1, as the difference of total energies with and without a core hole, corrected on a surface for the hole's periodic images. Each functional takes the same structure, which r²SCAN+rVV10 in our DFT code relaxed, mostly from a learned potential's proposal. Each element's binding energies are tied to one measured line, so the functionals' agreement on their size shows little, and it's their changes between members that test them. The runs have a frozen core, and on our test molecules r²SCAN's 2p shifts of Al, Si, P and S were on average 6 to 7% larger than all-electron PySCF's, by up to 0.6 eV, and some metals' were off by as large a share or more. A small shift whose initial- and final-state parts nearly cancel can be off by a larger one. A member with unlike atoms of an element gives the sort that its note names. Unless the quantity names an element, that atom can be of another element from one member to the next, as the one that binds comes first. Outside metals each face has its own zero, its vacuum level, so a change of binding energy between faces includes that of their potentials, and spectra wouldn't show it as it stands. Members can differ in their site and coverage, and their own records have the known errors."], "members": [{"member": "amorphous Al₂O₃ with 7.2 OH per nm²", "note": "1s of O in MeOH, bonded to H and C, and to Al of the surface", "r²SCAN": 539.91, "HSE06": 539.92, "PBEsol": 539.86}, {"member": "amorphous SiO₂ with 4.1 OH per nm²", "note": "1s of O in MeOH (which has no bond to the surface), bonded to H and C; its sort is unchecked against measurements", "r²SCAN": 538.78, "HSE06": 538.76, "PBEsol": 538.79}, {"member": "amorphous InGaZnO₄ with 6.9 OH per nm²", "note": "1s of O in MeOH, bonded to H and C, and to Ga of the surface; its sort is unchecked against measurements", "r²SCAN": 538.23, "HSE06": 538.26, "PBEsol": 538.17}, {"member": "amorphous HfO₂ with 6.7 OH per nm²", "note": "1s of O in MeOH, bonded to H and C, and to Hf of the surface; its sort is unchecked against measurements", "r²SCAN": 537.68, "HSE06": 537.69, "PBEsol": 537.66}, {"member": "amorphous Ta₂O₅ with 4.7 OH per nm²", "note": "1s of O in MeOH, bonded to H and C, and to Ta of the surface; its sort is unchecked against measurements", "r²SCAN": 538.8, "HSE06": 538.84, "PBEsol": 538.79}], "agreement": {"margin": 0.1, "all methods": {"on_each_member's_sign": {"agree": 5, "disagree": 0}, "on_each_pair's_order": {"agree": 9, "disagree": 0, "too_close_to_tell": 1}}, "HSE06 against r²SCAN": {"on_each_member's_sign": {"agree": 5, "disagree": 0}, "on_each_pair's_order": {"agree": 9, "disagree": 0, "too_close_to_tell": 1}, "mean_difference": 0.014, "mean_absolute_difference_as_percent_of_the_mean_size": 0.0, "mean_absolute_difference_in_changes_between_members_as_percent_of_their_mean_size": 2.8}, "PBEsol against r²SCAN": {"on_each_member's_sign": {"agree": 5, "disagree": 0}, "on_each_pair's_order": {"agree": 9, "disagree": 0, "too_close_to_tell": 1}, "mean_difference": -0.026, "mean_absolute_difference_as_percent_of_the_mean_size": 0.0, "mean_absolute_difference_in_changes_between_members_as_percent_of_their_mean_size": 3.6}}}, {"quantity": "shift from free MeOH's O bonded to H and C, in eV", "methods_and_checks": ["Plane-wave PAW DFT in VASP 6.6.1, as the difference of total energies with and without a core hole, corrected on a surface for the hole's periodic images. Each functional takes the same structure, which r²SCAN+rVV10 in our DFT code relaxed, mostly from a learned potential's proposal. Each element's binding energies are tied to one measured line, so the functionals' agreement on their size shows little, and it's their changes between members that test them. The runs have a frozen core, and on our test molecules r²SCAN's 2p shifts of Al, Si, P and S were on average 6 to 7% larger than all-electron PySCF's, by up to 0.6 eV, and some metals' were off by as large a share or more. A small shift whose initial- and final-state parts nearly cancel can be off by a larger one. A member with unlike atoms of an element gives the sort that its note names. Unless the quantity names an element, that atom can be of another element from one member to the next, as the one that binds comes first. Outside metals each face has its own zero, its vacuum level, so a change of binding energy between faces includes that of their potentials, and spectra wouldn't show it as it stands. Members can differ in their site and coverage, and their own records have the known errors."], "members": [{"member": "amorphous Al₂O₃ with 7.2 OH per nm²", "note": "1s of O in MeOH, bonded to H and C, and to Al of the surface; counted from free MeOH's O bonded to H and C", "r²SCAN": 0.8, "HSE06": 0.82, "PBEsol": 0.68}, {"member": "amorphous SiO₂ with 4.1 OH per nm²", "note": "1s of O in MeOH (which has no bond to the surface), bonded to H and C; counted from free MeOH's O bonded to H and C; its sort is unchecked against measurements", "r²SCAN": -0.33, "HSE06": -0.34, "PBEsol": -0.39}, {"member": "amorphous InGaZnO₄ with 6.9 OH per nm²", "note": "1s of O in MeOH, bonded to H and C, and to Ga of the surface; counted from free MeOH's O bonded to H and C; its sort is unchecked against measurements", "r²SCAN": -0.88, "HSE06": -0.84, "PBEsol": -1.01}, {"member": "amorphous HfO₂ with 6.7 OH per nm²", "note": "1s of O in MeOH, bonded to H and C, and to Hf of the surface; counted from free MeOH's O bonded to H and C; its sort is unchecked against measurements", "r²SCAN": -1.43, "HSE06": -1.41, "PBEsol": -1.52}, {"member": "amorphous Ta₂O₅ with 4.7 OH per nm²", "note": "1s of O in MeOH, bonded to H and C, and to Ta of the surface; counted from free MeOH's O bonded to H and C; its sort is unchecked against measurements", "r²SCAN": -0.3, "HSE06": -0.26, "PBEsol": -0.39}], "agreement": {"margin": 0.1, "all methods": {"on_each_member's_sign": {"agree": 5, "disagree": 0}, "on_each_pair's_order": {"agree": 9, "disagree": 0, "too_close_to_tell": 1}}, "HSE06 against r²SCAN": {"on_each_member's_sign": {"agree": 5, "disagree": 0}, "on_each_pair's_order": {"agree": 9, "disagree": 0, "too_close_to_tell": 1}, "mean_difference": 0.022, "mean_absolute_difference_as_percent_of_the_mean_size": 3.5, "mean_absolute_difference_in_changes_between_members_as_percent_of_their_mean_size": 2.4}, "PBEsol against r²SCAN": {"on_each_member's_sign": {"agree": 5, "disagree": 0}, "on_each_pair's_order": {"agree": 9, "disagree": 0, "too_close_to_tell": 1}, "mean_difference": -0.098, "mean_absolute_difference_as_percent_of_the_mean_size": 13.1, "mean_absolute_difference_in_changes_between_members_as_percent_of_their_mean_size": 3.4}}}, {"quantity": "C 1s binding energy from the clean face's vacuum level, in eV", "methods_and_checks": ["Plane-wave PAW DFT in VASP 6.6.1, as the difference of total energies with and without a core hole, corrected on a surface for the hole's periodic images. Each functional takes the same structure, which r²SCAN+rVV10 in our DFT code relaxed, mostly from a learned potential's proposal. Each element's binding energies are tied to one measured line, so the functionals' agreement on their size shows little, and it's their changes between members that test them. The runs have a frozen core, and on our test molecules r²SCAN's 2p shifts of Al, Si, P and S were on average 6 to 7% larger than all-electron PySCF's, by up to 0.6 eV, and some metals' were off by as large a share or more. A small shift whose initial- and final-state parts nearly cancel can be off by a larger one. A member with unlike atoms of an element gives the sort that its note names. Unless the quantity names an element, that atom can be of another element from one member to the next, as the one that binds comes first. Outside metals each face has its own zero, its vacuum level, so a change of binding energy between faces includes that of their potentials, and spectra wouldn't show it as it stands. Members can differ in their site and coverage, and their own records have the known errors."], "members": [{"member": "amorphous Al₂O₃ with 7.2 OH per nm²", "note": "1s of C in MeOH, bonded to 3 H and O", "r²SCAN": 292.54, "HSE06": 292.61, "PBEsol": 292.38}, {"member": "amorphous SiO₂ with 4.1 OH per nm²", "note": "1s of C in MeOH (which has no bond to the surface), bonded to 3 H and O; its sort is unchecked against measurements", "r²SCAN": 292.2, "HSE06": 292.22, "PBEsol": 292.1}, {"member": "amorphous InGaZnO₄ with 6.9 OH per nm²", "note": "1s of C in MeOH, bonded to 3 H and O; its sort is unchecked against measurements", "r²SCAN": 291.74, "HSE06": 291.82, "PBEsol": 291.56}, {"member": "amorphous HfO₂ with 6.7 OH per nm²", "note": "1s of C in MeOH, bonded to 3 H and O; its sort is unchecked against measurements", "r²SCAN": 291.25, "HSE06": 291.31, "PBEsol": 291.12}, {"member": "amorphous Ta₂O₅ with 4.7 OH per nm²", "note": "1s of C in MeOH, bonded to 3 H and O; its sort is unchecked against measurements", "r²SCAN": 291.62, "HSE06": 291.68, "PBEsol": 291.5}], "agreement": {"margin": 0.1, "all methods": {"on_each_member's_sign": {"agree": 5, "disagree": 0}, "on_each_pair's_order": {"agree": 9, "disagree": 0, "too_close_to_tell": 1}}, "HSE06 against r²SCAN": {"on_each_member's_sign": {"agree": 5, "disagree": 0}, "on_each_pair's_order": {"agree": 10, "disagree": 0}, "mean_difference": 0.058, "mean_absolute_difference_as_percent_of_the_mean_size": 0.0, "mean_absolute_difference_in_changes_between_members_as_percent_of_their_mean_size": 4.1}, "PBEsol against r²SCAN": {"on_each_member's_sign": {"agree": 5, "disagree": 0}, "on_each_pair's_order": {"agree": 9, "disagree": 0, "too_close_to_tell": 1}, "mean_difference": -0.138, "mean_absolute_difference_as_percent_of_the_mean_size": 0.0, "mean_absolute_difference_in_changes_between_members_as_percent_of_their_mean_size": 6.3}}}, {"quantity": "shift from free MeOH's C bonded to 3 H and O, in eV", "methods_and_checks": ["Plane-wave PAW DFT in VASP 6.6.1, as the difference of total energies with and without a core hole, corrected on a surface for the hole's periodic images. Each functional takes the same structure, which r²SCAN+rVV10 in our DFT code relaxed, mostly from a learned potential's proposal. Each element's binding energies are tied to one measured line, so the functionals' agreement on their size shows little, and it's their changes between members that test them. The runs have a frozen core, and on our test molecules r²SCAN's 2p shifts of Al, Si, P and S were on average 6 to 7% larger than all-electron PySCF's, by up to 0.6 eV, and some metals' were off by as large a share or more. A small shift whose initial- and final-state parts nearly cancel can be off by a larger one. A member with unlike atoms of an element gives the sort that its note names. Unless the quantity names an element, that atom can be of another element from one member to the next, as the one that binds comes first. Outside metals each face has its own zero, its vacuum level, so a change of binding energy between faces includes that of their potentials, and spectra wouldn't show it as it stands. Members can differ in their site and coverage, and their own records have the known errors."], "members": [{"member": "amorphous Al₂O₃ with 7.2 OH per nm²", "note": "1s of C in MeOH, bonded to 3 H and O; counted from free MeOH's C bonded to 3 H and O", "r²SCAN": 0.03, "HSE06": 0.09, "PBEsol": -0.1}, {"member": "amorphous SiO₂ with 4.1 OH per nm²", "note": "1s of C in MeOH (which has no bond to the surface), bonded to 3 H and O; counted from free MeOH's C bonded to 3 H and O; its sort is unchecked against measurements", "r²SCAN": -0.31, "HSE06": -0.31, "PBEsol": -0.38}, {"member": "amorphous InGaZnO₄ with 6.9 OH per nm²", "note": "1s of C in MeOH, bonded to 3 H and O; counted from free MeOH's C bonded to 3 H and O; its sort is unchecked against measurements", "r²SCAN": -0.76, "HSE06": -0.7, "PBEsol": -0.92}, {"member": "amorphous HfO₂ with 6.7 OH per nm²", "note": "1s of C in MeOH, bonded to 3 H and O; counted from free MeOH's C bonded to 3 H and O; its sort is unchecked against measurements", "r²SCAN": -1.25, "HSE06": -1.21, "PBEsol": -1.36}, {"member": "amorphous Ta₂O₅ with 4.7 OH per nm²", "note": "1s of C in MeOH, bonded to 3 H and O; counted from free MeOH's C bonded to 3 H and O; its sort is unchecked against measurements", "r²SCAN": -0.89, "HSE06": -0.84, "PBEsol": -0.98}], "agreement": {"margin": 0.1, "all methods": {"on_each_member's_sign": {"agree": 4, "disagree": 0, "too_close_to_tell": 1}, "on_each_pair's_order": {"agree": 9, "disagree": 0, "too_close_to_tell": 1}}, "HSE06 against r²SCAN": {"on_each_member's_sign": {"agree": 4, "disagree": 0, "too_close_to_tell": 1}, "on_each_pair's_order": {"agree": 10, "disagree": 0}, "mean_difference": 0.042, "mean_absolute_difference_as_percent_of_the_mean_size": 6.5, "mean_absolute_difference_in_changes_between_members_as_percent_of_their_mean_size": 4.5}, "PBEsol against r²SCAN": {"on_each_member's_sign": {"agree": 4, "disagree": 0, "too_close_to_tell": 1}, "on_each_pair's_order": {"agree": 9, "disagree": 0, "too_close_to_tell": 1}, "mean_difference": -0.112, "mean_absolute_difference_as_percent_of_the_mean_size": 17.3, "mean_absolute_difference_in_changes_between_members_as_percent_of_their_mean_size": 7.0}}}, {"quantity": "shift from the substrate's own line, of a surface atom that the species has changed, in eV", "methods_and_checks": ["Plane-wave PAW DFT in VASP 6.6.1, as the difference of total energies with and without a core hole, corrected on a surface for the hole's periodic images. Each functional takes the same structure, which r²SCAN+rVV10 in our DFT code relaxed, mostly from a learned potential's proposal. Each element's binding energies are tied to one measured line, so the functionals' agreement on their size shows little, and it's their changes between members that test them. The runs have a frozen core, and on our test molecules r²SCAN's 2p shifts of Al, Si, P and S were on average 6 to 7% larger than all-electron PySCF's, by up to 0.6 eV, and some metals' were off by as large a share or more. A small shift whose initial- and final-state parts nearly cancel can be off by a larger one. A member with unlike atoms of an element gives the sort that its note names. Unless the quantity names an element, that atom can be of another element from one member to the next, as the one that binds comes first. Outside metals each face has its own zero, its vacuum level, so a change of binding energy between faces includes that of their potentials, and spectra wouldn't show it as it stands. Members can differ in their site and coverage, and their own records have the known errors."], "members": [{"member": "amorphous Al₂O₃ with 7.2 OH per nm²", "note": "2p3/2 of surface Al bonded to 5 O, and to O of the species", "r²SCAN": 0.76, "HSE06": 0.77, "PBEsol": 0.72}, {"member": "amorphous InGaZnO₄ with 6.9 OH per nm²", "note": "2p3/2 of surface Ga bonded to 4 O, and to O of the species; its sort is unchecked against measurements", "r²SCAN": 0.55, "HSE06": 0.59, "PBEsol": 0.54}, {"member": "amorphous HfO₂ with 6.7 OH per nm²", "note": "4f7/2 of surface Hf bonded to 6 O, and to O of the species; its sort is unchecked against measurements", "r²SCAN": 0.4, "HSE06": 0.43, "PBEsol": 0.36}, {"member": "amorphous Ta₂O₅ with 4.7 OH per nm²", "note": "4f7/2 of surface Ta bonded to 5 O, and to O of the species; its sort is unchecked against measurements", "r²SCAN": -0.21, "HSE06": -0.24, "PBEsol": -0.2}], "agreement": {"margin": 0.1, "all methods": {"on_each_member's_sign": {"agree": 4, "disagree": 0}, "on_each_pair's_order": {"agree": 6, "disagree": 0}}, "HSE06 against r²SCAN": {"on_each_member's_sign": {"agree": 4, "disagree": 0}, "on_each_pair's_order": {"agree": 6, "disagree": 0}, "mean_difference": 0.0125, "mean_absolute_difference_as_percent_of_the_mean_size": 5.7, "mean_absolute_difference_in_changes_between_members_as_percent_of_their_mean_size": 7.5}, "PBEsol against r²SCAN": {"on_each_member's_sign": {"agree": 4, "disagree": 0}, "on_each_pair's_order": {"agree": 6, "disagree": 0}, "mean_difference": -0.02, "mean_absolute_difference_as_percent_of_the_mean_size": 5.2, "mean_absolute_difference_in_changes_between_members_as_percent_of_their_mean_size": 5.9}}}]}